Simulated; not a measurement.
{"material": "TiRu on c-BN(001)", "family": "contacts to nitride semiconductors", "design": {"semiconductor": "c-BN", "face": "(001)", "contact": "TiRu"}, "name": "TiRu on c-BN(001)", "semiconductor": "c-BN", "semiconductor_face": "(001)", "contact": "TiRu", "contact_structure": "relaxed from COD 1537946", "contact_space_group": "Pm-3m", "spin": "none, so any magnetic order is left out", "terminating_element": null, "segregated_element": null, "method": "Periodic cells of alternating semiconductor and contact, each with two interfaces and its own orientation of the contact, which takes the strain. The learned potential PET-MAD chose each cell's endings and arrangement. Our DFT code then relaxed all but the semiconductor's middle in r²SCAN (PAW, 480 eV). A barrier joins r²SCAN's Fermi level to the bulk's HSE06 band edges through the electrostatic potential in that middle, with spin–orbit coupling in the valence edge. It and the interface energy are means of the cell's two interfaces. The interface energy is against the bulk semiconductor and the strained contact, whose strain energy is the learned potential's, at the chemical potentials given, which are in the middle of any range that is left free, and against the pure element for any added atoms. That with no reservoir has each cell at the potentials that favour it least, of those that the two crystals allow. A relaxation has settled once its forces are under 0.12 eV/Å and the next step promises under 0.03 eV, or once they are under 0.35 eV/Å and two steps have gained under 0.03 eV.", "check_against_measurements": {"summary": "This method failed its comparison with measurements on such contacts. Against published electron barriers of 13 contacts on GaN and AlN, it was 1.16 eV off (root mean square), though studies of n-type and p-type layers differ by more than that among themselves. Within one study, the difference between two contacts was 1.00 eV off, which is worse than the 0.42 eV of predicting none. AlGaN₂, BN, most compounds and interface energies are unchecked. That comparison came before the search was made to favour stoichiometric faces, and a rerun of most of its cases was still worse than predicting none. The calculated gaps of GaN and AlN are 3.15 and 5.61 eV, against a measured 3.43 (Liu et al., MRS Proceedings) and 6.02 (Physical Review B 82, 075208, 2010). So these values are this method's, and aren't known to be a real contact's.", "properties": {}}, "notes": ["every interface is clean and at 0 K; the search lets the outer 3 to 4 Å of each crystal mix, which for a reactive metal can take up most or all of the contact, as that may be only 11 Å thick", "the search is short and can miss the lowest arrangement, and the barriers have no image lowering or band bending", "the k-mesh is shifted to leave out the zone's centre, so states at a band's very edge aren't sampled; a negative barrier means that the Fermi level lies in the band, and its size is rough", "VASP supplied the band edges' small steps from the k-mesh to the true extrema, and the spin–orbit shift", "in choosing the cells, any more or less N than a stoichiometric face has was priced at whichever end of the semiconductor's range of chemical potentials favours it least"], "electron_barrier_eV": 3.27, "hole_barrier_eV": 2.51, "hse06_band_gap_eV": 5.78, "interface_energy_J_per_m2": 4.03, "interface_energy_with_no_reservoir_J_per_m2": 4.64, "values_are": "means over the cells", "cells_without_a_result": 0, "barrier_standard_error_eV": 0.19, "barrier_standard_error_is": "from the 0.27 eV by which such a contact's cells usually scatter", "chemical_potentials_against_the_elements_eV": {"B": -1.32, "N": -1.32, "Ti": -0.85, "Ru": -0.85}, "cells": [{"contact_face": "(110)", "contact_strains_percent": [2.1, -3.8], "area_angstrom2": 39.2, "formula": "B56N57Ru15Ti19", "electron_barrier_eV": 3.39, "hole_barrier_eV": 2.39, "interface_energy_J_per_m2": 4.0, "rough_electron_barriers_at_the_semiconductors_upper_and_lower_faces_from_the_field_in_its_middle_eV": [3.21, 3.57], "k_mesh": [6, 4, 1], "largest_force_eV_per_angstrom": 0.312, "relaxation_settled": true, "thickest_mixed_layer_angstrom": 0.0, "contact_atoms": 34, "contact_atoms_over_3.6_angstrom_from_the_semiconductors": 20, "structure_from_the_learned_potential": {"lattice_angstrom": [[5.11, 0.0, 0.0], [0.0, 7.665, 0.0], [-0.425, -2.126, 30.145]], "species": ["Ti", "Ti", "Ru", "Ti", "Ru", "Ru", "Ru", "Ru", "Ti", "Ti", "Ti", "Ti", "B", "N", "N", "N", "N", "N", "B", "B", "B", "B", "B", "B", "N", "N", "N", "N", "N", "N", "B", "B", "B", "B", "B", "B", "N", "N", "N", "N", "N", "N", "B", "B", "B", "B", "B", "B", "N", "N", "N", "N", "N", "N", "B", "B", "B", "B", "B", "B", "N", "N", "N", "N", "N", "N", "B", "B", "B", "B", "B", "B", "N", "N", "N", "N", "N", "N", "B", "B", "B", "B", "B", "B", "N", "N", "N", "N", "N", "N", "B", "B", "B", "B", "B", "B", "N", "N", "N", "N", "N", "N", "B", "B", "B", "B", "B", "B", "N", "N", "N", "N", "N", "N", "B", "B", "B", "B", "B", "B", "N", "N", "N", "N", "B", "Ti", "Ti", "Ru", "Ti", "Ru", "Ti", "Ru", "Ti", "Ru", "Ti", "Ru", "Ru", "Ru", "Ti", "Ti", "Ti", "Ru", "Ru", "Ru", "Ti", "Ti", "Ti"], "cartesian_positions_angstrom": [[2.666, 5.011, -12.056], [0.898, 7.607, -11.935], [0.076, 5.007, -12.008], [4.378, 2.455, -11.874], [3.486, 7.615, -11.921], [1.818, 2.466, -11.867], [1.753, 6.267, -10.07], [3.629, 3.798, -9.762], [1.09, 3.845, -9.672], [4.198, 6.291, -9.64], [2.634, 1.166, -9.386], [0.019, 1.195, -9.292], [1.296, 7.1, -8.252], [3.8, 2.501, -8.161], [1.256, 2.493, -8.164], [3.849, 7.654, -8.126], [1.284, 5.437, -8.103], [3.855, 5.111, -8.102], [2.538, 2.531, -7.253], [5.099, 2.542, -7.252], [2.587, 5.147, -7.249], [5.097, 5.144, -7.233], [2.641, 7.642, -7.188], [5.04, 7.65, -7.186], [2.537, 3.832, -6.362], [0.011, 3.835, -6.354], [2.549, 1.265, -6.308], [5.101, 1.274, -6.314], [2.598, 6.38, -6.276], [5.082, 6.387, -6.272], [3.828, 3.836, -5.442], [1.277, 3.834, -5.436], [1.286, 6.384, -5.403], [1.271, 1.269, -5.411], [3.829, 1.278, -5.394], [3.836, 6.388, -5.363], [3.831, 2.562, -4.522], [1.277, 5.105, -4.518], [1.276, 2.555, -4.528], [3.829, 5.098, -4.508], [1.274, 7.659, -4.504], [3.829, 0.004, -4.49], [2.554, 0.004, -3.602], [2.55, 2.559, -3.617], [2.551, 5.103, -3.609], [5.107, 0.005, -3.602], [5.114, 2.56, -3.618], [5.111, 5.102, -3.612], [2.555, 1.278, -2.71], [2.555, 3.832, -2.71], [2.555, 6.387, -2.71], [5.11, 1.278, -2.71], [5.11, 3.832, -2.71], [5.11, 6.387, -2.71], [3.832, 6.387, -1.807], [3.832, 1.278, -1.807], [3.832, 3.832, -1.807], [1.278, 6.387, -1.807], [1.278, 1.278, -1.807], [1.278, 3.832, -1.807], [3.832, 7.665, -0.903], [3.832, 2.555, -0.903], [3.832, 5.11, -0.903], [1.278, 7.665, -0.903], [1.278, 2.555, -0.903], [1.278, 5.11, -0.903], [0.0, 5.11, 0.0], [0.0, 0.0, 0.0], [0.0, 2.555, 0.0], [2.555, 5.11, 0.0], [2.555, 0.0, 0.0], [2.555, 2.555, 0.0], [0.0, 6.387, 0.903], [0.0, 1.278, 0.903], [0.0, 3.832, 0.903], [2.555, 6.387, 0.903], [2.555, 1.278, 0.903], [2.555, 3.832, 0.903], [1.278, 3.832, 1.807], [1.278, 6.387, 1.807], [1.278, 1.278, 1.807], [3.832, 3.832, 1.807], [3.832, 6.387, 1.807], [3.832, 1.278, 1.807], [1.278, 5.11, 2.71], [1.278, 7.665, 2.71], [1.278, 2.555, 2.71], [3.832, 5.11, 2.71], [3.832, 7.665, 2.71], [3.832, 2.555, 2.71], [2.56, 2.551, 3.607], [2.562, 5.107, 3.608], [2.557, 0.002, 3.607], [-0.003, 2.563, 3.599], [-0.006, 5.106, 3.604], [-0.001, -0.004, 3.602], [5.11, 3.834, 4.508], [5.105, 1.28, 4.497], [2.552, 1.276, 4.516], [5.11, 6.383, 4.505], [2.565, 3.83, 4.511], [2.561, 6.385, 4.508], [1.267, 1.272, 5.391], [1.282, 6.375, 5.388], [1.281, 3.847, 5.391], [3.842, 3.83, 5.408], [3.835, 6.4, 5.406], [3.833, 1.268, 5.413], [1.262, 7.638, 6.274], [1.27, 2.588, 6.286], [3.86, 5.1, 6.317], [1.293, 5.091, 6.332], [3.816, 0.019, 6.336], [3.844, 2.537, 6.34], [0.007, 5.228, 7.151], [0.018, 2.521, 7.173], [2.541, 2.576, 7.202], [0.023, 7.615, 7.206], [2.476, 7.64, 7.23], [2.642, 5.126, 7.282], [2.243, 1.258, 8.094], [5.087, 6.345, 8.097], [2.673, 3.855, 8.133], [2.549, 6.409, 8.14], [0.57, 1.331, 8.399], [3.944, 7.522, 9.277], [1.196, 5.468, 9.319], [4.78, 3.068, 9.324], [2.25, 2.633, 9.543], [4.791, 6.723, 11.596], [0.475, 1.56, 11.458], [1.362, 4.154, 11.612], [3.906, 4.288, 11.523], [3.105, 1.619, 11.641], [2.224, 6.774, 11.684], [1.374, 0.349, 13.804], [3.073, 5.455, 13.796], [4.77, 2.904, 13.777], [3.945, 0.354, 13.799], [0.521, 5.45, 13.799], [2.207, 2.892, 13.761], [4.781, 6.743, 15.996], [1.369, 4.186, 15.971], [3.063, 1.61, 15.983], [2.23, 6.737, 16.029], [3.928, 4.181, 15.983], [0.501, 1.617, 16.0]]}, "structure_relaxed_in_r2scan": {"lattice_angstrom": [[5.11, 0.0, 0.0], [0.0, 7.665, 0.0], [-0.558, -2.32, 30.081]], "species": ["Ti", "Ti", "Ru", "Ti", "Ru", "Ru", "Ru", "Ru", "Ti", "Ti", "Ti", "Ti", "B", "N", "N", "N", "N", "N", "B", "B", "B", "B", "B", "B", "N", "N", "N", "N", "N", "N", "B", "B", "B", "B", "B", "B", "N", "N", "N", "N", "N", "N", "B", "B", "B", "B", "B", "B", "N", "N", "N", "N", "N", "N", "B", "B", "B", "B", "B", "B", "N", "N", "N", "N", "N", "N", "B", "B", "B", "B", "B", "B", "N", "N", "N", "N", "N", "N", "B", "B", "B", "B", "B", "B", "N", "N", "N", "N", "N", "N", "B", "B", "B", "B", "B", "B", "N", "N", "N", "N", "N", "N", "B", "B", "B", "B", "B", "B", "N", "N", "N", "N", "N", "N", "B", "B", "B", "B", "B", "B", "N", "N", "N", "N", "B", "Ti", "Ti", "Ru", "Ti", "Ru", "Ti", "Ru", "Ti", "Ru", "Ti", "Ru", "Ru", "Ru", "Ti", "Ti", "Ti", "Ru", "Ru", "Ru", "Ti", "Ti", "Ti"], "cartesian_positions_angstrom": [[2.657, 5.046, -12.043], [0.895, 7.639, -11.912], [0.062, 5.025, -11.977], [4.358, 2.484, -11.852], [3.48, 7.643, -11.905], [1.794, 2.474, -11.855], [1.752, 6.29, -10.04], [3.57, 3.799, -9.748], [1.134, 3.869, -9.642], [4.188, 6.298, -9.626], [2.632, 1.188, -9.402], [0.008, 1.212, -9.257], [1.293, 7.105, -8.251], [3.792, 2.496, -8.156], [1.248, 2.5, -8.16], [3.864, 7.673, -8.119], [1.279, 5.404, -8.086], [3.847, 5.113, -8.111], [2.534, 2.54, -7.253], [5.09, 2.552, -7.242], [2.583, 5.139, -7.251], [5.091, 5.135, -7.237], [2.64, 7.641, -7.206], [5.054, 7.647, -7.191], [2.537, 3.839, -6.355], [0.004, 3.832, -6.342], [2.552, 1.264, -6.326], [5.109, 1.275, -6.308], [2.588, 6.383, -6.284], [5.089, 6.384, -6.279], [3.823, 3.832, -5.442], [1.278, 3.832, -5.44], [1.28, 6.386, -5.408], [1.282, 1.274, -5.417], [3.826, 1.285, -5.411], [3.837, 6.39, -5.38], [3.833, 2.561, -4.517], [1.279, 5.105, -4.515], [1.278, 2.561, -4.518], [3.829, 5.1, -4.51], [1.279, 7.662, -4.509], [3.833, 0.01, -4.5], [2.555, 0.004, -3.607], [2.554, 2.557, -3.616], [2.554, 5.104, -3.611], [5.112, 0.004, -3.607], [5.112, 2.557, -3.615], [5.109, 5.104, -3.613], [2.555, 1.278, -2.71], [2.555, 3.832, -2.71], [2.555, 6.387, -2.71], [5.11, 1.278, -2.71], [5.11, 3.832, -2.71], [5.11, 6.387, -2.71], [3.832, 6.387, -1.807], [3.832, 1.278, -1.807], [3.832, 3.832, -1.807], [1.278, 6.387, -1.807], [1.278, 1.278, -1.807], [1.278, 3.832, -1.807], [3.832, 7.665, -0.903], [3.832, 2.555, -0.903], [3.832, 5.11, -0.903], [1.278, 7.665, -0.903], [1.278, 2.555, -0.903], [1.278, 5.11, -0.903], [0.0, 5.11, 0.0], [0.0, 0.0, 0.0], [0.0, 2.555, 0.0], [2.555, 5.11, 0.0], [2.555, 0.0, 0.0], [2.555, 2.555, 0.0], [0.0, 6.387, 0.903], [0.0, 1.278, 0.903], [0.0, 3.832, 0.903], [2.555, 6.387, 0.903], [2.555, 1.278, 0.903], [2.555, 3.832, 0.903], [1.278, 3.832, 1.807], [1.278, 6.387, 1.807], [1.278, 1.278, 1.807], [3.832, 3.832, 1.807], [3.832, 6.387, 1.807], [3.832, 1.278, 1.807], [1.278, 5.11, 2.71], [1.278, 7.665, 2.71], [1.278, 2.555, 2.71], [3.832, 5.11, 2.71], [3.832, 7.665, 2.71], [3.832, 2.555, 2.71], [2.555, 2.556, 3.613], [2.558, 5.109, 3.614], [2.556, 0.006, 3.61], [0.001, 2.556, 3.608], [-0.002, 5.11, 3.607], [-0.001, 0.003, 3.61], [5.107, 3.836, 4.51], [5.101, 1.28, 4.51], [2.547, 1.278, 4.513], [5.11, 6.387, 4.511], [2.562, 3.834, 4.518], [2.56, 6.392, 4.516], [1.268, 1.276, 5.402], [1.278, 6.378, 5.414], [1.276, 3.841, 5.415], [3.841, 3.828, 5.419], [3.838, 6.398, 5.422], [3.822, 1.266, 5.417], [1.256, 7.659, 6.29], [1.264, 2.574, 6.298], [3.84, 5.107, 6.315], [1.284, 5.098, 6.336], [3.809, 0.02, 6.341], [3.831, 2.528, 6.327], [-0.021, 5.172, 7.196], [0.007, 2.497, 7.172], [2.536, 2.566, 7.207], [0.021, 7.668, 7.217], [2.464, 7.648, 7.25], [2.62, 5.119, 7.268], [2.317, 1.27, 8.107], [5.1, 6.387, 8.079], [2.681, 3.845, 8.132], [2.55, 6.398, 8.142], [0.438, 1.435, 8.531], [3.908, 7.36, 9.273], [1.185, 5.318, 9.256], [4.771, 3.461, 9.085], [2.325, 2.545, 9.556], [4.653, 6.571, 11.594], [0.325, 1.416, 11.244], [1.261, 4.02, 11.609], [3.786, 4.093, 11.547], [2.939, 1.434, 11.677], [2.081, 6.615, 11.679], [1.222, 0.171, 13.782], [2.931, 5.299, 13.792], [4.631, 2.738, 13.777], [3.807, 0.208, 13.77], [0.372, 5.293, 13.794], [2.045, 2.724, 13.734], [4.633, 6.578, 15.97], [1.222, 4.023, 15.95], [2.918, 1.444, 15.957], [2.084, 6.577, 16.002], [3.783, 4.017, 15.953], [0.365, 1.444, 15.974]]}}, {"contact_face": "(110)", "contact_strains_percent": [4.4, -5.9], "area_angstrom2": 52.2, "formula": "B81N81Ru22Ti24", "electron_barrier_eV": 3.15, "hole_barrier_eV": 2.64, "interface_energy_J_per_m2": 4.06, "rough_electron_barriers_at_the_semiconductors_upper_and_lower_faces_from_the_field_in_its_middle_eV": [3.1, 3.2], "k_mesh": [6, 4, 1], "largest_force_eV_per_angstrom": 0.272, "relaxation_settled": true, "thickest_mixed_layer_angstrom": 0.0, "contact_atoms": 46, "contact_atoms_over_3.6_angstrom_from_the_semiconductors": 30, "structure_from_the_learned_potential": {"lattice_angstrom": [[-5.11, 0.0, 0.0], [-2.555, -10.22, 0.0], [-1.869, -4.724, 31.933]], "species": ["Ti", "Ru", "Ru", "Ti", "Ti", "Ti", "Ru", "Ru", "Ru", "Ti", "Ti", "Ti", "Ru", "Ru", "Ti", "B", "N", "N", "N", "N", "N", "B", "B", "B", "B", "B", "B", "B", "B", "N", "N", "N", "N", "N", "N", "N", "N", "B", "B", "B", "B", "B", "B", "B", "B", "N", "N", "N", "N", "N", "N", "N", "N", "B", "B", "B", "B", "B", "B", "B", "B", "N", "N", "N", "N", "N", "N", "N", "N", "B", "B", "B", "B", "B", "B", "B", "B", "N", "N", "N", "N", "N", "N", "N", "N", "B", "B", "B", "B", "B", "B", "B", "B", "N", "N", "N", "N", "N", "N", "N", "N", "B", "B", "B", "B", "B", "B", "B", "B", "N", "N", "N", "N", "N", "N", "N", "N", "B", "B", "B", "B", "B", "B", "B", "B", "N", "N", "N", "N", "N", "N", "N", "N", "B", "B", "B", "B", "B", "B", "B", "B", "N", "N", "N", "N", "N", "N", "N", "N", "B", "B", "B", "B", "B", "B", "B", "B", "N", "N", "N", "N", "N", "N", "N", "N", "B", "B", "B", "B", "B", "B", "B", "B", "N", "N", "N", "N", "Ru", "Ti", "Ru", "Ti", "Ti", "Ti", "Ru", "Ru", "Ru", "Ti", "Ti", "Ru", "Ti", "Ti", "Ru", "Ru", "Ru", "Ru", "Ru", "Ti", "Ti", "Ti", "Ti", "Ru", "Ru", "Ru", "Ru", "Ti", "Ti", "Ti", "Ti"], "cartesian_positions_angstrom": [[-2.052, -7.762, -11.818], [-0.064, -0.145, -11.82], [-4.606, -7.793, -11.795], [-2.584, -0.159, -11.721], [-5.772, -2.72, -11.716], [-3.875, -5.29, -11.679], [-1.353, -5.26, -11.717], [-3.202, -2.748, -11.677], [-6.315, -8.954, -9.712], [-5.518, -6.56, -9.548], [-3.585, -8.9, -9.54], [-4.149, -1.37, -9.518], [-4.876, -4.098, -9.504], [-1.38, -1.661, -9.454], [-2.333, -3.994, -9.349], [-3.751, -5.646, -8.31], [-3.836, -7.283, -8.163], [-3.842, -2.736, -8.112], [-1.296, 0.002, -8.109], [-3.873, -0.024, -8.098], [-6.37, -7.535, -8.095], [-5.133, -10.213, -7.281], [-2.573, -10.209, -7.252], [-2.533, -7.575, -7.254], [-2.615, -2.58, -7.243], [-5.12, -7.597, -7.218], [-4.98, -2.592, -7.178], [-4.913, -5.128, -7.129], [-2.757, -5.149, -7.081], [-2.564, -1.3, -6.35], [-2.579, -8.91, -6.352], [-5.101, -8.916, -6.347], [-5.117, -1.31, -6.342], [-2.532, -3.85, -6.326], [-5.126, -3.847, -6.323], [-5.134, -6.366, -6.256], [-2.545, -6.382, -6.244], [-6.394, -8.927, -5.452], [-3.836, -8.926, -5.446], [-1.282, -1.298, -5.443], [-3.83, -1.279, -5.429], [-1.279, -3.846, -5.39], [-3.831, -3.829, -5.37], [-3.839, -6.39, -5.351], [-6.392, -6.376, -5.356], [-6.387, -10.222, -4.548], [-1.281, -0.001, -4.549], [-1.28, -2.56, -4.522], [-3.829, -2.55, -4.516], [-6.392, -7.67, -4.501], [-3.836, -7.672, -4.504], [-3.828, -5.1, -4.494], [-1.278, -5.101, -4.482], [-5.113, -10.22, -3.622], [-5.111, -7.673, -3.604], [-5.109, -5.101, -3.595], [-2.552, -10.218, -3.626], [-2.56, -7.672, -3.602], [-2.554, -5.106, -3.594], [-2.549, -2.551, -3.606], [-5.115, -2.556, -3.607], [-5.11, -8.942, -2.71], [-5.11, -6.387, -2.71], [-5.11, -3.832, -2.71], [-2.555, -8.942, -2.71], [-2.555, -6.387, -2.71], [-2.555, -3.832, -2.71], [-2.555, -1.278, -2.71], [-5.11, -1.278, -2.71], [-1.278, -1.278, -1.807], [-3.832, -8.942, -1.807], [-3.832, -6.387, -1.807], [-3.832, -1.278, -1.807], [-6.387, -8.942, -1.807], [-6.387, -6.387, -1.807], [-1.278, -3.832, -1.807], [-3.832, -3.832, -1.807], [-1.278, 0.0, -0.903], [-3.832, -7.665, -0.903], [-3.832, -5.11, -0.903], [-3.832, 0.0, -0.903], [-6.387, -7.665, -0.903], [-6.387, -5.11, -0.903], [-1.278, -2.555, -0.903], [-3.832, -2.555, -0.903], [-5.11, -2.555, 0.0], [0.0, 0.0, 0.0], [-2.555, -7.665, 0.0], [-2.555, -2.555, 0.0], [-2.555, 0.0, 0.0], [-5.11, -7.665, 0.0], [-5.11, -5.11, 0.0], [-2.555, -5.11, 0.0], [-5.11, -1.278, 0.903], [-2.555, -8.942, 0.903], [-2.555, -6.387, 0.903], [-2.555, -1.278, 0.903], [-5.11, -8.942, 0.903], [-5.11, -6.387, 0.903], [-5.11, -3.832, 0.903], [-2.555, -3.832, 0.903], [-3.832, -3.832, 1.807], [-3.832, -1.278, 1.807], [-6.387, -8.942, 1.807], [-1.278, -3.832, 1.807], [-1.278, -1.278, 1.807], [-3.832, -8.942, 1.807], [-3.832, -6.387, 1.807], [-6.387, -6.387, 1.807], [-3.832, -2.555, 2.71], [-3.832, 0.0, 2.71], [-6.387, -7.665, 2.71], [-1.278, -2.555, 2.71], [-1.278, 0.0, 2.71], [-3.832, -7.665, 2.71], [-3.832, -5.11, 2.71], [-6.387, -5.11, 2.71], [-2.556, -5.115, 3.61], [-2.553, -2.558, 3.603], [-2.552, -0.001, 3.608], [-5.107, -5.115, 3.607], [-5.11, -2.558, 3.602], [-0.002, 0.001, 3.606], [-2.556, -7.665, 3.609], [-5.108, -7.666, 3.609], [-5.111, -1.279, 4.499], [-2.555, -1.281, 4.502], [-5.108, -3.837, 4.502], [-2.555, -3.835, 4.505], [-2.555, -8.94, 4.513], [-5.107, -8.942, 4.514], [-5.111, -6.391, 4.514], [-2.556, -6.391, 4.517], [-3.835, -1.284, 5.389], [-1.275, -1.284, 5.396], [-1.273, -3.833, 5.394], [-6.386, -8.948, 5.398], [-3.833, -3.837, 5.4], [-6.386, -6.388, 5.406], [-3.83, -8.946, 5.414], [-3.834, -6.389, 5.413], [-3.842, -2.562, 6.285], [-3.836, -0.011, 6.288], [-1.27, -2.555, 6.291], [-6.387, -7.674, 6.309], [-1.278, -0.015, 6.312], [-1.273, -5.102, 6.306], [-3.834, -5.112, 6.323], [-3.837, -7.661, 6.338], [-2.555, -2.565, 7.156], [-2.574, -0.021, 7.179], [-5.097, -0.021, 7.191], [-5.109, -2.571, 7.191], [-2.544, -5.091, 7.192], [-2.538, -7.669, 7.203], [-5.129, -7.66, 7.219], [-5.116, -5.092, 7.215], [-2.583, -1.315, 8.082], [-2.543, -3.787, 8.081], [-5.129, -8.974, 8.105], [-2.515, -6.399, 8.108], [-5.082, -1.304, 8.129], [-2.561, -8.985, 8.122], [-5.111, -3.815, 8.137], [-5.145, -6.364, 8.166], [-6.397, -8.922, 8.891], [-1.299, -1.28, 8.922], [-3.803, -6.415, 9.003], [-3.814, -1.54, 9.018], [-6.411, -6.096, 9.017], [-3.797, -3.83, 9.017], [-1.305, -3.73, 9.037], [-3.846, -9.01, 9.087], [-3.645, -5.125, 9.76], [-3.819, -7.684, 9.854], [-1.4, -0.168, 9.917], [-6.411, -8.698, 10.271], [-1.86, -4.937, 10.923], [-1.066, -2.24, 10.998], [-3.74, -2.364, 11.022], [-5.458, -10.184, 11.144], [-2.573, -7.644, 11.35], [-4.544, -4.943, 11.375], [-5.162, -7.487, 11.48], [-5.447, -3.574, 13.396], [-2.247, -1.076, 13.449], [-2.846, -3.564, 13.4], [-4.809, -0.99, 13.392], [-3.503, -6.141, 13.484], [-4.19, -8.743, 13.505], [-6.116, -6.16, 13.494], [-6.74, -8.712, 13.598], [-5.112, -7.427, 15.744], [-1.926, -4.864, 15.694], [-3.862, -2.32, 15.665], [-3.223, -10.004, 15.744], [-2.569, -7.437, 15.74], [-4.476, -4.871, 15.682], [-1.295, -2.313, 15.674], [-5.777, -9.999, 15.718], [-3.524, -6.162, 17.947], [-5.453, -3.595, 17.902], [-2.268, -1.037, 17.932], [-6.71, -8.713, 17.981], [-6.068, -6.141, 17.952], [-2.906, -3.608, 17.919], [-4.815, -1.038, 17.943], [-4.167, -8.719, 17.977]]}, "structure_relaxed_in_r2scan": {"lattice_angstrom": [[-5.11, 0.0, 0.0], [-2.555, -10.22, 0.0], [-1.854, -4.701, 31.868]], "species": ["Ti", "Ru", "Ru", "Ti", "Ti", "Ti", "Ru", "Ru", "Ru", "Ti", "Ti", "Ti", "Ru", "Ru", "Ti", "B", "N", "N", "N", "N", "N", "B", "B", "B", "B", "B", "B", "B", "B", "N", "N", "N", "N", "N", "N", "N", "N", "B", "B", "B", "B", "B", "B", "B", "B", "N", "N", "N", "N", "N", "N", "N", "N", "B", "B", "B", "B", "B", "B", "B", "B", "N", "N", "N", "N", "N", "N", "N", "N", "B", "B", "B", "B", "B", "B", "B", "B", "N", "N", "N", "N", "N", "N", "N", "N", "B", "B", "B", "B", "B", "B", "B", "B", "N", "N", "N", "N", "N", "N", "N", "N", "B", "B", "B", "B", "B", "B", "B", "B", "N", "N", "N", "N", "N", "N", "N", "N", "B", "B", "B", "B", "B", "B", "B", "B", "N", "N", "N", "N", "N", "N", "N", "N", "B", "B", "B", "B", "B", "B", "B", "B", "N", "N", "N", "N", "N", "N", "N", "N", "B", "B", "B", "B", "B", "B", "B", "B", "N", "N", "N", "N", "N", "N", "N", "N", "B", "B", "B", "B", "B", "B", "B", "B", "N", "N", "N", "N", "Ru", "Ti", "Ru", "Ti", "Ti", "Ti", "Ru", "Ru", "Ru", "Ti", "Ti", "Ru", "Ti", "Ti", "Ru", "Ru", "Ru", "Ru", "Ru", "Ti", "Ti", "Ti", "Ti", "Ru", "Ru", "Ru", "Ru", "Ti", "Ti", "Ti", "Ti"], "cartesian_positions_angstrom": [[-2.057, -7.751, -11.8], [-0.068, -0.144, -11.808], [-4.61, -7.783, -11.79], [-2.595, -0.167, -11.712], [-5.769, -2.692, -11.725], [-3.869, -5.299, -11.623], [-1.353, -5.256, -11.715], [-3.206, -2.743, -11.698], [-6.32, -8.982, -9.705], [-5.572, -6.521, -9.559], [-3.589, -8.861, -9.556], [-4.175, -1.393, -9.532], [-4.848, -4.09, -9.529], [-1.438, -1.579, -9.497], [-2.258, -4.012, -9.381], [-3.747, -5.642, -8.324], [-3.841, -7.294, -8.152], [-3.865, -2.719, -8.112], [-1.281, 0.014, -8.115], [-3.861, -0.055, -8.105], [-6.359, -7.559, -8.1], [-5.119, -10.215, -7.287], [-2.566, -10.214, -7.265], [-2.523, -7.579, -7.271], [-2.612, -2.572, -7.256], [-5.112, -7.603, -7.23], [-5.014, -2.589, -7.182], [-4.899, -5.129, -7.134], [-2.771, -5.149, -7.096], [-2.557, -1.306, -6.357], [-2.567, -8.906, -6.358], [-5.102, -8.921, -6.35], [-5.121, -1.309, -6.338], [-2.53, -3.85, -6.336], [-5.109, -3.847, -6.312], [-5.122, -6.369, -6.269], [-2.535, -6.38, -6.26], [-6.393, -8.924, -5.454], [-3.833, -8.944, -5.452], [-1.283, -1.295, -5.443], [-3.828, -1.275, -5.44], [-1.273, -3.854, -5.41], [-3.821, -3.822, -5.383], [-3.831, -6.398, -5.372], [-6.381, -6.372, -5.385], [-6.386, -10.219, -4.538], [-1.277, -0.012, -4.535], [-1.276, -2.567, -4.519], [-3.826, -2.549, -4.519], [-6.385, -7.662, -4.51], [-3.83, -7.674, -4.511], [-3.83, -5.102, -4.5], [-1.276, -5.104, -4.488], [-5.107, -10.218, -3.629], [-5.108, -7.672, -3.613], [-5.108, -5.106, -3.598], [-2.554, -10.218, -3.63], [-2.552, -7.672, -3.612], [-2.554, -5.106, -3.598], [-2.551, -2.553, -3.612], [-5.106, -2.553, -3.612], [-5.11, -8.942, -2.71], [-5.11, -6.387, -2.71], [-5.11, -3.832, -2.71], [-2.555, -8.942, -2.71], [-2.555, -6.387, -2.71], [-2.555, -3.832, -2.71], [-2.555, -1.278, -2.71], [-5.11, -1.278, -2.71], [-1.278, -1.278, -1.807], [-3.832, -8.942, -1.807], [-3.832, -6.387, -1.807], [-3.832, -1.278, -1.807], [-6.387, -8.942, -1.807], [-6.387, -6.387, -1.807], [-1.278, -3.832, -1.807], [-3.832, -3.832, -1.807], [-1.278, 0.0, -0.903], [-3.832, -7.665, -0.903], [-3.832, -5.11, -0.903], [-3.832, 0.0, -0.903], [-6.387, -7.665, -0.903], [-6.387, -5.11, -0.903], [-1.278, -2.555, -0.903], [-3.832, -2.555, -0.903], [-5.11, -2.555, 0.0], [0.0, 0.0, 0.0], [-2.555, -7.665, 0.0], [-2.555, -2.555, 0.0], [-2.555, 0.0, 0.0], [-5.11, -7.665, 0.0], [-5.11, -5.11, 0.0], [-2.555, -5.11, 0.0], [-5.11, -1.278, 0.903], [-2.555, -8.942, 0.903], [-2.555, -6.387, 0.903], [-2.555, -1.278, 0.903], [-5.11, -8.942, 0.903], [-5.11, -6.387, 0.903], [-5.11, -3.832, 0.903], [-2.555, -3.832, 0.903], [-3.832, -3.832, 1.807], [-3.832, -1.278, 1.807], [-6.387, -8.942, 1.807], [-1.278, -3.832, 1.807], [-1.278, -1.278, 1.807], [-3.832, -8.942, 1.807], [-3.832, -6.387, 1.807], [-6.387, -6.387, 1.807], [-3.832, -2.555, 2.71], [-3.832, 0.0, 2.71], [-6.387, -7.665, 2.71], [-1.278, -2.555, 2.71], [-1.278, 0.0, 2.71], [-3.832, -7.665, 2.71], [-3.832, -5.11, 2.71], [-6.387, -5.11, 2.71], [-2.555, -5.112, 3.614], [-2.555, -2.552, 3.611], [-2.554, 0.002, 3.61], [-5.11, -5.108, 3.609], [-5.11, -2.56, 3.608], [-0.001, -0.003, 3.611], [-2.557, -7.665, 3.615], [-5.108, -7.659, 3.616], [-5.111, -1.28, 4.503], [-2.553, -1.272, 4.509], [-5.11, -3.839, 4.51], [-2.555, -3.834, 4.508], [-2.551, -8.942, 4.518], [-5.101, -8.94, 4.517], [-5.108, -6.381, 4.523], [-2.557, -6.39, 4.523], [-3.836, -1.278, 5.401], [-1.274, -1.276, 5.41], [-1.276, -3.831, 5.409], [-6.381, -8.941, 5.414], [-3.834, -3.828, 5.411], [-6.386, -6.383, 5.423], [-3.827, -8.94, 5.43], [-3.833, -6.381, 5.436], [-3.839, -2.555, 6.295], [-3.842, -0.003, 6.304], [-1.275, -2.551, 6.296], [-6.384, -7.667, 6.325], [-1.286, -0.007, 6.327], [-1.272, -5.1, 6.32], [-3.836, -5.1, 6.338], [-3.828, -7.656, 6.35], [-2.56, -2.549, 7.176], [-2.582, -0.019, 7.212], [-5.102, -0.018, 7.22], [-5.11, -2.559, 7.204], [-2.542, -5.086, 7.223], [-2.534, -7.657, 7.235], [-5.122, -7.648, 7.24], [-5.121, -5.075, 7.245], [-2.595, -1.313, 8.099], [-2.534, -3.775, 8.093], [-5.122, -8.963, 8.116], [-2.512, -6.384, 8.136], [-5.09, -1.3, 8.125], [-2.553, -8.978, 8.14], [-5.117, -3.792, 8.146], [-5.14, -6.355, 8.18], [-6.387, -8.908, 8.914], [-1.307, -1.306, 8.936], [-3.805, -6.406, 9.032], [-3.83, -1.548, 9.04], [-6.404, -6.1, 9.062], [-3.799, -3.816, 9.008], [-1.298, -3.66, 9.055], [-3.843, -9.001, 9.111], [-3.676, -5.103, 9.759], [-3.816, -7.682, 9.863], [-1.398, -0.171, 9.926], [-6.396, -8.674, 10.285], [-1.902, -4.886, 10.966], [-1.065, -2.143, 11.046], [-3.736, -2.313, 11.09], [-5.438, -10.168, 11.172], [-2.567, -7.63, 11.351], [-4.561, -4.843, 11.37], [-5.125, -7.514, 11.509], [-5.423, -3.563, 13.434], [-2.212, -1.054, 13.467], [-2.836, -3.565, 13.411], [-4.791, -0.948, 13.383], [-3.52, -6.102, 13.486], [-4.175, -8.711, 13.482], [-6.121, -6.133, 13.448], [-6.745, -8.68, 13.597], [-5.107, -7.391, 15.72], [-1.922, -4.836, 15.682], [-3.841, -2.296, 15.664], [-3.205, -9.978, 15.726], [-2.567, -7.406, 15.713], [-4.479, -4.847, 15.656], [-1.272, -2.29, 15.657], [-5.755, -9.97, 15.706], [-3.51, -6.136, 17.909], [-5.441, -3.574, 17.879], [-2.254, -1.017, 17.903], [-6.693, -8.684, 17.937], [-6.056, -6.117, 17.91], [-2.892, -3.581, 17.881], [-4.8, -1.01, 17.9], [-4.151, -8.692, 17.944]]}}], "notes_on_the_results": {"notes": ["the search could add or remove atoms at the chemical potentials given, as if from a reservoir, and the interface energy includes what that gained; had the two crystals been their only source, with pure elements left over, the same cells would give 4.64 J/m², or less if those elements reacted in turn"]}, "run_times": ["structure search with the learned potential PET-MAD, 4 runs (141 to 208 atoms): 1,204 to 1,217 s each on 16 vCPUs (AMD EPYC).", "r²SCAN relaxation in our DFT code, 2 runs (147 to 208 atoms): 348 to 710 s each on 16 vCPUs (AMD EPYC, Intel Xeon).", "r²SCAN single point in our DFT code (147 atoms): 343 s on 16 vCPUs (AMD EPYC).", "r²SCAN single point in our DFT code (208 atoms): 186 s on 16 vCPUs (AMD EPYC)."]}